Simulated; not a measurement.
{"formula": "Sc2RuInC", "space_group": "P4/mmm", "property": "surface energy and work function", "of": {"face": "(1 1 0)", "terminations": ["RuInC, with 2 Sc at 1.62 Å beneath it as cut", "2 Sc, with RuInC at 1.62 Å beneath it as cut"]}, "method": {"name": "r²SCAN on a slab", "program": "dft", "known_error": "In our r²SCAN tests, work functions were 0.2 eV too low on average and up to 0.7 (37 faces of 16 crystals), and five elements' mean surface energies within 21% of measurement; compounds' are untested."}, "notes": ["The surface stress is rough: in our test on one face of a metal, it went from 0.8 to 1.9 N/m with the mesh and the thickness.", "The slab's two sides differ, so its energy and stress are their means, and any pair of numbers is in the order of the terminations.", "The slab is bare and stoichiometric. A learned potential (PET-OMat) chose its cut and starting positions, from which r²SCAN relaxed it, with its middle held. A reconstruction may have been missed, and no other thickness was tried."], "structure": {"cell": {"a": 4.587, "c": 3.951}, "sites": [["Sc", "2e", 0, 0.5, 0.5], ["Ru", "1a", 0, 0, 0], ["In", "1c", 0.5, 0.5, 0], ["C", "1b", 0, 0, 0.5]], "relaxed_in": "r²SCAN", "starting_structure": "a calculated one from the Alexandria database", "slab": {"atoms": 25, "thickness_A": 16.2, "surface_cell": {"a": 3.95, "b": 6.49, "gamma": 90.0}}}, "values": {"mean_surface_energy_J_per_m2": 1.92, "work_function_eV": [4.6, 3.32], "mean_tensile_surface_stress_averaged_over_directions_N_per_m": 1.8, "outer_atoms_move_out_from_slab_middle_A": [{"Ru": -0.25, "In": 0.07, "C": -0.03}, {"Sc": -0.07}]}, "ground_state": {"method": "r²SCAN", "program": "dft", "energy_above_hull_meV_per_atom": 12, "magnetic_order": "none"}, "notes_on_the_results": {"notes": ["The cut breaks 15.6 Sc–In (3.03 Å), 15.6 Sc–Ru (3.03 Å), 7.8 Ru–In (3.24 Å), 7.8 Sc–C (2.29 Å) and 7.8 Sc–Sc (3.24 Å) bonds per nm², for the two new faces together.", "Another cut of this face gives 1.85 J/m²."]}, "run_times": {"this_property": ["The learned potential PET-OMat, first guess at the structure, which DFT may not use (5 atoms): 14 s on 4 vCPUs (Intel Xeon).", "The learned potential PET-OMat, screening and relaxations of candidate slabs, 3 runs (at most 112 atoms): from 34 s (1 face) to 4.0 min (12 faces) on 16 vCPUs, summing to 5.3 min.", "r²SCAN relaxation in a fixed cell, 4 runs (cell with vacuum): from 31 s (15 atoms, 80 k-points, 5 steps) to 2.1 min (25 atoms, 60 k-points, 7 steps) on 16 vCPUs (Intel Xeon), summing to 4.1 min.", "r²SCAN single point, 4 runs (cell with vacuum): from 22 s (20 atoms, 144 k-points) to 1.7 min (25 atoms, 126 k-points) on 16 vCPUs, summing to 4.4 min.", "r²SCAN single point, 3 runs (5 atoms): from 18 s (2,448 k-points) to 45 s (2,520 k-points) on 4 vCPUs (Intel Xeon), summing to 92 s.", "Together these used 3.8 vCPU-hours.", "These runs were for 4 cuts of its faces together."]}}